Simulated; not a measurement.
{"formula": "KGdMnTe3", "space_group": "Cmcm", "property": "altermagnetism and spin splitting", "method": {"name": "r²SCAN+rVV10", "program": "dft", "known_error": "Its classing of a given order agreed with a second analysis for all 137 antiferromagnets in our tests, so it is as sure as the calculated order and structure."}, "notes": ["These values belong to the calculated collinear order, which may well not be the real one, and another order would have others.", "The values leave out spin–orbit coupling.", "The remaining notes are on the crystal's structure and ground state.", "Without a U, the gap in r²SCAN+rVV10 of a compound with moments on an open d shell can be several times too narrow.", "With spin–orbit coupling a gap in r²SCAN+rVV10 is usually too narrow, so it needn't be nearer the real one than the gap without.", "r²SCAN+rVV10 can choose the wrong magnetic order, or give one to a crystal that really has none."], "caution": "The crystal's structure or ground state is in some doubt; see the notes after the results.", "values": {"is_altermagnet": false, "largest_spin_moment_within_a_sphere_μB": 7.03, "best_other_order_less_best_altermagnet_meV_per_magnetic_atom": -10}, "structure": {"cell": {"a": 4.428, "b": 15.373, "c": 11.734}, "sites": [["K", "4c", 0, 0.2502, 0.25], ["Gd", "4a", 0, 0, 0], ["Mn", "4c", 0, 0.5358, 0.25], ["Te", "4c", 0, 0.9292, 0.25], ["Te", "8f", 0, 0.3659, 0.5607]], "relaxed_in": "r²SCAN+rVV10", "starting_structure": "a calculated one from the Open Quantum Materials Database"}, "ground_state": {"method": "r²SCAN+rVV10", "program": "dft", "energy_above_hull_meV_per_atom": 4, "magnetic_order": "antiferromagnetic"}, "notes_on_the_results": {"notes": ["In the calculated order, Mn spins are opposed in all of the Mn–Mn pairs at 4.43 Å and in none at 5.97 Å. In the calculated order, Gd spins are opposed in all of the Gd–Gd pairs at 4.43 Å and in all at 5.87 Å. The real crystal's pattern can be another.", "It isn't an altermagnet, since a translation takes one spin's atoms to the other's, which makes the two spins' bands the same at every k-point. Of the orders that were searched, the best altermagnet lies 10 meV per Gd or Mn atom higher. That compares the best order of each sort on the structure and k-points of the search's rougher runs, and so leaves out what each gains by relaxing.", "The remaining notes are on the crystal's structure and ground state.", "In its magnetic order, a distortion shifts atoms by up to 0.02 Å, which is averaged out in the structure that is given.", "The ground state's band edges weren't searched for again with spin–orbit coupling, so its gap with that may be too wide."]}}